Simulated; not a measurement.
{"material": "amorphous Si₃₉La₃₁Zr₃₀ oxide", "family": "amorphous high-κ oxides", "design": {"base": "Zr", "second": "La", "second_percent": 31, "third": "Si", "third_percent": 39, "fourth": null, "fourth_percent": 0, "nitrogen": 0}, "nominal_atomic_percent": {"La": 10.9, "O": 64.85, "Si": 13.71, "Zr": 10.54}, "method": "The learned potential PET-MAD-S 1.6 cooled 6 melts of about 100 atoms (starting temperature 3800 to 4400 K) at 84 to 97 K/ps, with its pressure corrected to DFT's, to 45% of their starting temperature, and then to 300 K in a few ps. r²SCAN+rVV10 then relaxed each glass's atoms and volume at 0 K. Springs kept the hot anions from pairing. So fast a quench leaves more disorder than a real glass has, and the composition may really crystallise or unmix. VASP then calculated the cells in r²SCAN+rVV10 at one k-point, without spin. A cell counts as relaxed if no force is over 0.15 eV/Å. A learned potential proposes how the ions follow a strain or a field, and directions in which it slides are pinned. That can leave one cell's modulus a fifth too high. The moduli are Voigt's averages, an upper bound. Neighbours are counted within 1.32 times the cation's usual distance to its three nearest anions, and their means are over the cations. The mean bond length averages each kind of bond's median. The formation energy is from the elements' crystals and molecules, whose runs had their own cutoff and k-meshes, with no correction. The electrons' responses are plain r²SCAN's. The spectrum is of independent electrons on a finer mesh, with the empty bands raised by HSE06's shift. Tauc's line is fitted where α is 30,000 to 200,000 per cm, and no gap is given where it ends well below the cells' lowest transitions. The index is at 633 nm, from ε∞ in a finite field, with that spectrum's dispersion.", "check_against_measurements": {"summary": "Against measurements on dense films and bulk glasses of oxides and oxynitrides, this method's mean error, and its root-mean-square error in a change, were: density 1% low and 5% (45 cases); Young's modulus 18% low and 21% (29 cases); index 1% high and 3% (34 cases); dielectric constant κ 3% low and 37% (76 cases); Tauc gap 13% low and 23% (31 cases, and 1 with no value). Over amorphous materials of all sorts, they were 1% high and 2% for 50 bond lengths, and 1% high and 13% for 53 coordination numbers. No formation energy or thermal conductivity was compared.", "properties": {"density": {"bar": "met", "least_change_taken_as_resolved": "12%"}, "Young's modulus": {"bar": "missed, with an error in a change of 21% (23% among films), against a bar of 11% and 64% for predicting no change", "least_change_taken_as_resolved": "26%"}, "refractive index": {"bar": "missed, with an error in a change of 4.1% among films, against a bar of 3.5% and 19% for predicting no change", "least_change_taken_as_resolved": "7%"}, "dielectric constant κ": {"bar": "missed, with an error in a change of 37% (45% among films), against a bar of 15% and 90% for predicting no change", "least_change_taken_as_resolved": "57%"}, "Tauc gap": {"bar": "missed, with an error in a change of 23%, against a bar of 9% and 39% for predicting no change", "least_change_taken_as_resolved": "26%"}, "mean bond length": {"bar": "missed, with an error in a change of 2.7% among films, against a bar of 2% and 22% for predicting no change", "least_change_taken_as_resolved": "4%"}, "mean coordination number": {"bar": "missed, with an error in a change of 13% (15% among films), against a bar of 10% and 69% for predicting no change", "least_change_taken_as_resolved": "17%"}}}, "known_limit": "In the comparison with measurements, five of nine films with much La or Zr had a calculated κ of 1.6 to 1.8 times the measured one, though two of LaLuO₃ had a third too little. So a rise in κ that comes from adding either may not be real.", "density_g_per_cm3": {"mean": 4.629, "standard_error": 0.034, "cells": 6}, "youngs_modulus_gpa": {"mean": 84.723, "standard_error": 4.517, "cells": 6}, "refractive_index": {"mean": 1.887, "standard_error": 0.007, "cells": 4}, "static_dielectric_constant": {"mean": 15.253, "standard_error": 0.305, "cells": 4}, "tauc_gap_ev": {"mean": 5.579, "standard_error": 0.067, "cells": 4}, "mean_coordination": {"mean": 5.613, "standard_error": 0.05, "cells": 6}, "mean_bond_length_angstrom": {"mean": 2.147, "standard_error": 0.008, "cells": 6}, "formation_energy_ev_per_atom": {"mean": -3.435, "standard_error": 0.005, "cells": 6}, "reuss_lower_bound_on_youngs_modulus_gpa": 75.22, "neighbours": {"La": {"O": {"number": 7.227, "median_distance_angstrom": 2.527}}, "O": {"La": {"number": 1.22, "median_distance_angstrom": 2.527}, "Si": {"number": 0.849, "median_distance_angstrom": 1.63}, "Zr": {"number": 0.974, "median_distance_angstrom": 2.121}}, "Si": {"O": {"number": 4.0, "median_distance_angstrom": 1.63}}, "Zr": {"O": {"number": 6.048, "median_distance_angstrom": 2.121}}}, "spectrum": {"note": "Near and below the gap it includes the defect states that so fast a quench leaves.", "photon_energy_ev": [4.6, 5.1, 5.6, 6.1, 6.6, 7.1, 7.6, 8.1, 8.6], "epsilon_2": [0.0, 0.002, 0.055, 0.337, 1.178, 2.442, 3.113, 3.26, 3.384]}, "notes_on_the_results": {"remarks": ["HSE06's highest filled and lowest empty levels at Γ, which may be a defect's, lie 5.45, 5.30, 4.82, 5.15 eV apart in the cells. It puts the six levels on each side of the gap 1.19 eV further apart, on average, than r²SCAN does.", "Tauc's line is fitted to the cells' mean r²SCAN spectrum of independent electrons, raised by that much, where α is 30,000 to 200,000 cm⁻¹. α first reaches 10,000 cm⁻¹ at 5.70 eV and 100,000 cm⁻¹ at 6.40 eV.", "The cells' own indices are 1.878, 1.886, 1.907, 1.876, and those cells' mean density is 4.656 g/cm³."]}, "run_times": ["melt and quench on the learned potential PET-MAD-S 1.6 (with VASP's single points, to correct its pressure), 6 runs (97 to 102 atoms): 5,049 to 6,894 s each on 4 vCPUs (AMD EPYC, Intel Xeon).", "r²SCAN+rVV10 relaxation in VASP, 6 runs (97 to 102 atoms): 320 to 1,469 s each on 16 vCPUs (AMD EPYC, Intel Xeon).", "r²SCAN response to a field in VASP, 4 runs (97 to 102 atoms): 1,616 to 4,037 s each on 16 vCPUs (AMD EPYC, Intel Xeon).", "r²SCAN+rVV10 force constants in VASP, 4 runs (97 to 102 atoms): 636 to 1,105 s each on 16 vCPUs (AMD EPYC, Intel Xeon).", "r²SCAN+rVV10 elastic constants in VASP, 6 runs (97 to 102 atoms): 1,163 to 1,985 s each on 16 vCPUs (AMD EPYC, Intel Xeon).", "HSE06 levels in VASP, 4 runs (97 to 102 atoms): 205 to 493 s each on 16 vCPUs (AMD EPYC, Intel Xeon).", "r²SCAN optical spectrum in VASP, 4 runs (97 to 102 atoms): 946 to 1,634 s each on 16 vCPUs (AMD EPYC, Intel Xeon).", "r²SCAN response to a field in VASP (again, by damped steps, as the Born charges had missed their sum rule), 2 runs (97 to 102 atoms): 2,714 to 3,364 s each on 16 vCPUs (AMD EPYC)."]}